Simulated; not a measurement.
{"formula": "Sc3Ag4Ga2", "space_group": "C2/m", "property": "plasma frequency and Fermi velocity", "method": {"name": "r²SCAN", "program": "Our DFT code and BoltzTraP2 26.3.1", "known_error": "In our tests on 28 metals, its plasma frequencies missed the measured ones by 13% in the median and were mostly too high, most of all in the magnets Fe and FeSn, at 1.7 and 2.6 times the measured."}, "notes": ["BoltzTraP2 interpolated the bands from 2434 irreducible k-points. The sums over the Fermi surface are at 300 K, without spin–orbit coupling. The plasma frequency is Drude's, unscreened. All electrons are taken to have one mean free path λ, which isn't calculated. Correlations that make electrons heavier are left out."], "values": {"plasma_frequency_eV": 4.08, "rms_fermi_velocity_1e5_m_per_s": 4.56, "resistivity_times_mean_free_path_1e-16_ohm_m2": 14.6, "lowest_plasma_frequency_eV": 3.34, "highest_plasma_frequency_eV": 4.92, "resistivity_times_mean_free_path_along_best_axis_1e-16_ohm_m2": 10.3, "resistivity_times_mean_free_path_along_worst_axis_1e-16_ohm_m2": 21.0}, "structure": {"cell": {"a": 10.097, "b": 4.512, "c": 8.481, "beta": 119.64}, "sites": [["Sc", "2a", 0, 0, 0], ["Sc", "4i", 0.3362, 0, 0.3309], ["Ag", "4i", 0.0651, 0, 0.3928], ["Ag", "4i", 0.2848, 0, 0.9416], ["Ga", "4i", 0.387, 0, 0.7177]], "relaxed_in": "r²SCAN", "starting_structure": "a calculated one from the Alexandria database"}, "ground_state": {"method": "r²SCAN", "program": "our DFT code", "energy_above_hull_meV_per_atom": 67, "magnetic_order": "none"}, "repeats": [{"of": "a sum over the Fermi surface", "report": ["Fermi surface at 300 K, on the structure that our DFT code relaxed, by BoltzTraP2 on VASP's bands in r²SCAN without spin–orbit coupling.", "The plasma frequency is 4.92 eV at 20° from the normal to the bc plane, 3.82 along b and 3.34 at 20° from c, with a root mean square of 4.08. The root-mean-square velocity is 4.57 × 10⁵ m/s. On its own k-mesh and at 300 K, this sum has 0.57 states per eV and atom at the Fermi level.", "With one mean free path for all electrons, the resistivity times that path is 10.3 × 10⁻¹⁶ Ω m² at 19° from the normal to the bc plane, 16.6 along b and 21.1 at 19° from c, with a harmonic mean of 14.6.", "Each run chooses its own uniform k-mesh, which here has 9,360 points, so part of any difference from another run may be the mesh's."], "run_times": {"this_calculation": ["BoltzTraP2, band interpolation and Boltzmann transport, 4 runs (9 atoms, 6 bands): from 4 s (134 irreducible k-points) to 46 s (2,434 irreducible k-points) on 4 vCPUs (AMD EPYC), summing to 60 s."]}}], "notes_on_the_results": {"notes": ["The plasma frequency is 4.92 eV at 20° from the normal to the bc plane, 3.82 along b and 3.34 at 20° from c, with a root mean square of 4.08. On their own k-mesh, these sums have 0.57 states per eV and atom at the Fermi level.", "The resistivity times λ is 10.3 × 10⁻¹⁶ Ω m² at 19° from the normal to the bc plane, 16.5 along b and 21.0 at 19° from c, with a harmonic mean of 14.6."]}, "run_times": {"this_property": ["Our DFT code, r²SCAN single point with band energies, 8 runs (9 atoms, 288 k-points): from 9 s (bands at 134 k-points) to 31 s (bands at 1,217 k-points) on 16 vCPUs (AMD EPYC), summing to 2.4 min.", "BoltzTraP2, band interpolation and Boltzmann transport, 4 runs (9 atoms): from 4 s (6 bands, 134 irreducible k-points) to 30 s (7 bands, 2,434 irreducible k-points) on 4 vCPUs, summing to 45 s.", "Together these used 41 vCPU-minutes."]}}